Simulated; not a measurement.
{"formula": "MnPd5Zn6", "space_group": "Immm", "property": "magnetocrystalline anisotropy and orbital moments", "method": {"name": "r²SCAN with spin–orbit coupling, in the projected form, by second variation, summed by tetrahedra", "program": "dft", "known_error": "On 20 ferromagnetic metals in our tests, given their measured structures and orders, it had the measured easy direction for 16 and the anisotropy constant within a factor of two for 10, but another order can reverse its sign. r²SCAN has no unique form for spins that can tilt. On 60 random magnets with small cells, in the DFT code but with smearing, older PAW data and coarser k-meshes, the spin–orbit part in its multicollinear form, which we trust less, differed from the projected form's by a median of 21%, and had the other sign for 6. In the projected form, second variation came within 10% of self-consistent runs for 56 of the 58 of those that had both."}, "notes": ["These values belong to the calculated collinear order, which may well not be the real one, and another order would have others.", "The anisotropy field is 2K/M, the magnetic hardness is √(K/μ₀M²), and the bound on the energy product is for a coercivity as large as that field.", "The anisotropy is for 0 K, and includes the dipolar energy. We haven't tested the orbital moments against measurements.", "An element's sites are numbered as they come in the structure.", "The remaining notes are on the crystal's structure and ground state.", "r²SCAN can give a metal moments that are too large, or that the real one lacks, and can choose the wrong order."], "caution": "The crystal's structure or ground state is in some doubt; see the notes after the results.", "values": {"anisotropy_constant_MJ_per_m3": 0.13, "anisotropy_energy_meV_per_magnetic_atom": 0.14, "easy_axis": "b", "hard_axis": "c", "direction_is_clear_of_the_k_point_error": true, "anisotropy_field_T": 1.2, "magnetic_hardness_parameter": 1.54, "bound_on_the_energy_product_kJ_per_m3": 14, "spin_magnetisation_T": 0.26, "orbital_moments_μB": {"spins along b": {"Mn": 0.007, "Pd2": 0.004, "Pd3": 0.003}, "spins along a": {"Mn": 0.009, "Pd2": 0.004, "Pd3": 0.003}}}, "structure": {"cell": {"a": 4.027, "b": 6.918, "c": 12.098}, "sites": [["Mn", "2a", 0, 0, 0], ["Pd", "2d", 0.5, 0, 0.5], ["Pd", "4i", 0, 0, 0.3282], ["Pd", "4j", 0.5, 0, 0.155], ["Zn", "4h", 0, 0.2359, 0.5], ["Zn", "8l", 0, 0.2576, 0.17]], "relaxed_in": "r²SCAN", "starting_structure": "a calculated one from the Alexandria database"}, "ground_state": {"method": "r²SCAN", "program": "dft", "energy_above_hull_meV_per_atom": 7, "magnetic_order": "ferromagnetic", "kind_of_order_is_decided_in_this_method": false}, "notes_on_the_results": {"notes": ["Spin–orbit coupling is added to the collinear state by second variation. In r²SCAN the spin moments within atomic spheres are Mn 3.94, Pd2 −0.04 μB.", "The easiest direction is b. Spins along a cost 0.137 meV per magnetic atom more, and along c, the hardest, 0.270. The barrier between the first two is K = 0.130 MJ/m³, to within about 0.025 from the k-points and how they are summed.", "In meV per magnetic atom, the energy along a less that along b is made of +0.173 from spin–orbit coupling in second variation with smearing, −0.006 from removing the smearing and −0.031 from the dipolar fields between the atoms (without a sample's shape). Half the change in each element's spin–orbit energy is Mn +0.113, Pd −0.001, Zn +0.054. That splits what two elements cause together equally between them, and would add up to the first part if second order were exact.", "Orbital moments are means over a site's atoms, projected on orthogonalised (Löwdin) atomic orbitals, in second variation, and positive where parallel to the atom's spin.", "The dipolar part is summed over the spin density of the run without spin–orbit coupling. It leaves out each atom's field on itself, taking an atom to be all the points that lie nearest to it. With touching spheres as the atoms, it would be −0.029 meV per magnetic atom, in place of −0.031.", "In its projected form, r²SCAN sees the spin density only along the direction that is being tested, so a tilt of the spins away from that direction has no exchange field.", "The finest k-mesh has 1,944 points. The directions' energies are summed on it by tetrahedra, which have no smearing but converge more slowly with the k-mesh. The density, the spin and orbital moments and the elements' shares have a Gaussian smearing of 0.1 eV. The PAW data and the cutoff, of 528 eV, are the defaults of the DFT code.", "The remaining notes are on the crystal's structure and ground state.", "The magnetic order is undecided, since the lowest states are too close to rank with confidence."]}, "run_times": {"this_property": ["r²SCAN single point (12 atoms, 243 k-points, spin-polarised): 36 s on 4 vCPUs (Intel Xeon).", "NumPy and SciPy, dipolar sum over the spin density: 6 s on 4 vCPUs (Intel Xeon).", "r²SCAN single point with force-theorem magnetic anisotropy, continued from the converged state (12 atoms, 243 k-points, 1,944-point k-mesh for the non-self-consistent bands, spin-polarised): 6.3 min on 4 vCPUs (Intel Xeon).", "Together these used 28 vCPU-minutes."]}}